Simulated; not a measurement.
{"formula": "La2Pd3CuGe4", "space_group": "P-4m2", "property": "plasma frequency and Fermi velocity", "method": {"name": "r²SCAN", "program": "The DFT code and BoltzTraP2 26.3.1", "known_error": "In our tests on 28 metals, its plasma frequencies missed the measured ones by 13% in the median and were mostly too high, most of all in the magnets Fe and FeSn, at 1.7 and 2.6 times the measured."}, "notes": ["BoltzTraP2 interpolated the bands from 660 irreducible k-points. The sums over the Fermi surface are at 300 K, without spin–orbit coupling. The plasma frequency is Drude's, unscreened. All electrons are taken to have one mean free path λ, which isn't calculated. Correlations that make electrons heavier are left out."], "structure": {"cell": {"a": 4.354, "c": 10.137}, "sites": [["La", "2g", 0, 0.5, 0.248], ["Pd", "1a", 0, 0, 0], ["Pd", "2g", 0, 0.5, 0.6261], ["Cu", "1b", 0.5, 0.5, 0], ["Ge", "1c", 0.5, 0.5, 0.5], ["Ge", "1d", 0, 0, 0.5], ["Ge", "2g", 0, 0.5, 0.8735]], "relaxed_in": "r²SCAN", "starting_structure": "a calculated one from the Alexandria database"}, "values": {"plasma_frequency_eV": 4.77, "rms_fermi_velocity_1e5_m_per_s": 6.13, "resistivity_times_mean_free_path_1e-16_ohm_m2": 13.7, "lowest_plasma_frequency_eV": 3.51, "highest_plasma_frequency_eV": 5.29, "resistivity_times_mean_free_path_along_best_axis_1e-16_ohm_m2": 11.3, "resistivity_times_mean_free_path_along_worst_axis_1e-16_ohm_m2": 23.9}, "ground_state": {"method": "r²SCAN", "program": "dft", "energy_above_hull_meV_per_atom": 16, "magnetic_order": "none"}, "notes_on_the_results": {"notes": ["The plasma frequency is 5.29 eV in the ab plane and 3.51 along c, with a root mean square of 4.77. On their own k-mesh, these sums have 0.45 states per eV and atom at the Fermi level.", "The resistivity times λ is 11.3 × 10⁻¹⁶ Ω m² in the ab plane and 23.9 along c, with a harmonic mean of 13.7."]}, "run_times": {"this_property": ["r²SCAN single point with band energies (10 atoms, 256 k-points, bands at 50 k-points): 34 s on 4 vCPUs (AMD EPYC).", "r²SCAN single point with band energies, 6 runs (10 atoms, 256 k-points): from 15 s (bands at 126 k-points) to 45 s (bands at 660 k-points) on 16 vCPUs, summing to 3.1 min.", "BoltzTraP2, band interpolation and Boltzmann transport, 4 runs (10 atoms, 6 bands): from 4 s (50 irreducible k-points) to 9 s (660 irreducible k-points) on 4 vCPUs (AMD EPYC), summing to 23 s.", "Together these used 53 vCPU-minutes."]}}